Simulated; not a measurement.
{"formula": "C10H24BrN2NaO5", "space_group": "C2", "property": "band gap", "method": {"name": "HSE06, without phonons or spin–orbit coupling, but for the values that name the coupling", "program": "dft"}, "notes": ["Coordinates of k are in the reciprocal axes of the conventional cell."], "values": {"band_gap_eV": 6.43, "gap_type": "indirect", "valence_top_at": "zone-boundary point k = (1, 0, −0.5)", "conduction_bottom_at": "Γ", "least_direct_gap_eV": 6.46, "least_direct_gap_at": "Γ", "band_gap_with_spin_orbit_eV": 6.33}, "structure": {"cell": {"a": 8.939, "b": 6.441, "c": 12.957, "beta": 104.75}, "sites": [["Na", "2a", 0, 0.0001, 0], ["C", "4c", 0.0826, 0.5277, 0.3559], ["C", "4c", 0.0776, 0.7439, 0.7795], ["C", "4c", 0.115, 0.3606, 0.7835], ["C", "4c", 0.1886, 0.5663, 0.6459], ["C", "4c", 0.226, 0.7986, 0.8641], ["O", "2a", 0, 0.6392, 0], ["O", "4c", 0.1549, 0.1922, 0.1282], ["O", "4c", 0.2119, 0.9559, 0.9181], ["N", "4c", 0.0776, 0.5498, 0.7147], ["H", "4c", -0.0138, 0.7247, 0.8205], ["H", "4c", 0.0339, 0.3483, 0.833], ["H", "4c", 0.0477, 0.871, 0.7219], ["H", "4c", 0.092, 0.5506, 0.0206], ["H", "4c", 0.1025, 0.2277, 0.73], ["H", "4c", 0.0858, 0.3892, 0.4048], ["H", "4c", 0.1092, 0.6662, 0.4054], ["H", "4c", 0.1627, 0.5126, 0.3056], ["H", "4c", 0.1776, 0.4252, 0.5982], ["H", "4c", 0.1572, 0.7022, 0.5948], ["H", "4c", 0.2325, 0.3742, 0.8324], ["H", "4c", 0.1957, 0.0818, 0.3022], ["Br", "2b", 0, 0.046, 0.5]], "relaxed_in": "r²SCAN+rVV10", "starting_structure": "a measured one from the Crystallography Open Database"}, "ground_state": {"method": "r²SCAN+rVV10", "program": "dft", "energy_above_hull_meV_per_atom": 121, "band_gap_eV": 5.52, "magnetic_order": "none"}, "notes_on_the_results": {"notes": ["The gap with spin–orbit coupling is HSE06's, less the 0.10 eV that the coupling takes from the gap in r²SCAN on this structure.", "The remaining notes are on the crystal's structure and ground state.", "Its volume ends 6% smaller than in the measured structure from which it began. The calculation leaves out thermal and zero-point expansion."], "on_the_method": {"known_error": "In our tests on 19 crystals other than halides to which it gave over 6 eV, HSE06 missed the measured gap, mostly an edge of absorption, by 0.65 eV on average, and was usually too narrow."}}, "run_times": {"this_property": ["HSE06 single point with band energies (43 atoms, 16 k-points, bands at 5 k-points): 54 s on 16 vCPUs (AMD EPYC).", "r²SCAN single point (43 atoms, 30 k-points): 16 s on 4 vCPUs (AMD EPYC).", "r²SCAN single point (43 atoms, 120 k-points): 12 s on 16 vCPUs (AMD EPYC).", "r²SCAN single point with band energies, 2 runs (43 atoms, 30 k-points): 11 s (bands at 20 k-points) and 20 s (bands at 73 k-points) on 16 vCPUs (AMD EPYC).", "r²SCAN+SOC single point with band energies (43 atoms, 30 k-points, with a search for the band edges over many further k-points): 2.0 min on 16 vCPUs (AMD EPYC).", "Together these used 58 vCPU-minutes.", "Of these, the runs added for a study of the band edges with spin–orbit coupling (methods run: r²SCAN, r²SCAN+SOC) used 44 vCPU-minutes.", "A calculation may also rest on runs that weren't added for it."]}}